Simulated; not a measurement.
{"material": "A free film of monoclinic (P2₁/c) ZrO2 with (001) faces, 4 layers of cations thick, at its crystal's own lattice, with 2 × (O replaced by 2 F) on each face of the cell", "series": ["A free film of monoclinic (P2₁/c) ZrO2 with (001) faces, 4 layers of cations thick, at its crystal's own lattice, with both faces ended alike. What changes is the ending.", "A free film of monoclinic (P2₁/c) ZrO2 with (001) faces, at its crystal's own lattice, with 2 × (O replaced by 2 F) on each face of the cell. What changes is the thickness.", "A free film of a compound in the phase monoclinic (P2₁/c) with (001) faces, 4 layers of cations thick, at its crystal's own lattice, with 2 × (O replaced by 2 F) on each face of the cell. What changes is the compound.", "A free film of ZrO2 with faces that come from the fluorite cube's {100}, 4 layers of cations thick, at its crystal's own lattice, with 2 × (O replaced by 2 F) on each face of the cell. What changes is the phase and its face."], "method": "Plane-wave PAW DFT in VASP 6.6.1, with static nuclei and a 600 eV cutoff, on a neutral periodic film of Zr8O12F8 with 14 Å of vacuum and a dipole correction. It was cut from the crystal's r²SCAN+rVV10 structure (indexed on a cell of 5.130, 5.234 and 5.291 Å at 90.0°, 99.1° and 90.0°), with a face of 5.130 × 5.234 Å at 90.0°. Energies are on a 2×2 k-mesh that is shifted off Γ. Levels are on a 2×2 one with Γ, which can miss a band's edge, and so are HSE06's energies, as differences from r²SCAN+rVV10's. One-shot HSE06 is HSE06's energy and levels on r²SCAN+rVV10's orbitals, without self-consistency. There is no vibrational energy, substrate or electrode. The learned potential PET-MAD, with an electrostatic term of ours, relaxed 519 arrangements of a face on 1 cut of the crystal, with the inside held, and then 16 whole films. It also relaxed 6 starts made from the forms that like films take at another thickness or strain, in a smaller cell or in a like compound. With steps from PET-MAD, r²SCAN+rVV10 relaxed 1 structure. No larger cell was searched, and no other phase unless this film or a like one fell into it. Every atom was free, with no symmetry. The other functionals' values are single points on that structure and on its crystal's. By our own marks, a film keeps its phase if at most a twentieth of its middle layers' bonds break, as few are new, and as vectors they lie within 0.42 Å of the crystal's on average. A bond that moves by over 1.2 Å counts as broken.", "known_errors": ["We have no measured energy for this sort of ending.", "The crystals' ionisation energies in HSE06, one-shot or self-consistent, against 9 from photoemission on oxides and GaN: 7% off on average (our mark is 10%), and 3 are too large in size; the changes between them are 71% off (mark 50%), and 24 of 27 go the right way. This missed our marks.", "A search with twice the effort, from another seed, found a lower form, by over 0.02 J/m², in 3 of 34 films with an ending or moved ions that keep their phase. The largest gain was 0.09 J/m², or 8% of their mean surface energy.", "The records give the forms so found, but a film with no such start may have missed as much.", "In PBEsol, Quantum ESPRESSO's energies for each area differ from VASP's by 1.1% on average, in 82 of our bare films.", "On average over the 319 of our bare ZrO2 films that had both, one-shot HSE06 differs from self-consistent HSE06 by 0.2% in the energy for each area, +0.05 eV (+0.6%) in the ionisation energy and +0.12 eV (+2.4%) in the gap."], "thickness_at_the_crystal's_density_nm": 1.04, "r²SCAN+rVV10_phase": "Of the 42 bonds that its middle has as cut, it has broken 0, and it has made 0 new. As vectors they lie 0.11 Å from the crystal's. The coordination there is 6.8. So it keeps its phase.", "energies": {"about": "The film's energy over that of its crystal and the gases, for the area of its two faces, so it's their mean. The cell takes up 8 HF and gives off 4 H2O, as free molecules at 0 K.", "surface_energy_J_per_m2": {"r²SCAN+rVV10": -0.977, "r²SCAN": -1.1, "PBEsol": -0.913, "LDA": -1.04, "one-shot HSE06": -0.969, "HSE06": -0.975}, "the_compound's_usual_phase": "monoclinic (P2₁/c)", "the_film's_energy_over_that_phase's_crystal_and_the_gases_meV_per_cation": {"r²SCAN+rVV10": -409.2, "r²SCAN": -460.7, "PBEsol": -382.6, "LDA": -435.7, "one-shot HSE06": -406.0, "HSE06": -408.3}, "coverage": "7.45 × (O replaced by 2 F) per nm²", "energy_of_the_change_from_the_bare_film_eV": {"for": "each (O replaced by 2 F)", "r²SCAN+rVV10": -2.32, "r²SCAN": -2.222, "PBEsol": -2.04, "LDA": -2.391, "one-shot HSE06": -2.026, "HSE06": -2.032, "methods_agree_on_the_sign": "yes"}}, "r²SCAN+rVV10_stress": {"about": "The film's stress beyond its crystal's, as the mean of its two faces. It's positive where a face would shrink, and x is along the cell's first axis.", "surface_stress_N_per_m": {"xx": 0.27, "yy": -0.87, "xy": -1.32}}, "levels_eV": {"the_top's_vacuum_over_the_bottom's": {"r²SCAN+rVV10": -0.01, "r²SCAN": -0.01, "PBEsol": -0.01, "LDA": -0.01, "HSE06": -0.01}, "about_the_edges": "Against the vacuum beside each face. The film's own edges are its last filled and first empty levels, wherever in the film they lie. The crystal's edges are those of the bulk, placed by the mean potential at the middle layers' cations, so they leave out surface states and confinement.", "the_film's_own_edges": {"r²SCAN+rVV10": {"top": {"ionisation_energy": 9.48, "electron_affinity": 5.01}, "bottom": {"ionisation_energy": 9.49, "electron_affinity": 5.02}, "gap": 4.47}, "one-shot HSE06": {"top": {"ionisation_energy": 10.25, "electron_affinity": 4.55}, "bottom": {"ionisation_energy": 10.25, "electron_affinity": 4.56}, "gap": 5.7}, "HSE06": {"top": {"ionisation_energy": 10.35, "electron_affinity": 4.75}, "bottom": {"ionisation_energy": 10.36, "electron_affinity": 4.76}, "gap": 5.6}}, "the_crystal's_edges": {"r²SCAN+rVV10": {"top": {"ionisation_energy": 9.34, "electron_affinity": 5.2}, "bottom": {"ionisation_energy": 9.35, "electron_affinity": 5.21}, "gap": 4.14}, "one-shot HSE06": {"top": {"ionisation_energy": 10.08, "electron_affinity": 4.76}, "bottom": {"ionisation_energy": 10.08, "electron_affinity": 4.77}, "gap": 5.31}, "HSE06": {"top": {"ionisation_energy": 10.19, "electron_affinity": 4.96}, "bottom": {"ionisation_energy": 10.19, "electron_affinity": 4.97}, "gap": 5.22}}, "change_in_the_crystal's_ionisation_energy_from_the_bare_film_as_the_faces'_mean": {"r²SCAN+rVV10": 1.71, "one-shot HSE06": 1.7, "HSE06": 1.83, "methods_agree_on_the_sign": "yes"}}, "r²SCAN+rVV10_structure": {"about": "Coordinations are Hoppe's effective ones, with their weighted bond lengths. An anion's charge is Bader's, with its hydrogens'. A face's anions are those down to 1.2 Å under its outer layer of cations.", "space_group_within_0.05_A": "P-1", "its_cut_leaves_two_like_faces": true, "the_crystal": {"coordination": 6.7, "bond_A": 2.143, "bader_charge_e": 2.67, "anions": ["4 O on 3 cations at 2.10 Å, -1.31 e", "4 O on 4 cations at 2.21 Å, -1.36 e"]}, "layers_of_cations_from_the_top": {"coordination": [6.6, 6.8, 6.8, 6.6], "bond_A": [2.096, 2.148, 2.148, 2.096], "bader_charge_e": [2.77, 2.68, 2.68, 2.77]}, "spacings_between_them_A": [2.608, 2.572, 2.609], "their_changes_from_the_crystal's_percent": [-0.1, -1.5, -0.1], "each_face's_anions_and_any_foreign_ones_inside": {"top": ["1 F on 1 cation at 1.89 Å, -0.66 e", "3 F on 2 cations at 2.11 Å, -0.75 e", "1 O on 3 cations at 2.11 Å, -1.31 e"], "bottom": ["1 F on 1 cation at 1.89 Å, -0.66 e", "3 F on 2 cations at 2.11 Å, -0.75 e", "1 O on 3 cations at 2.11 Å, -1.31 e"]}, "cell_A": [[5.13, 0.0, 0.0], [0.0, 5.234, 0.0], [0.0, 0.0, 25.8]], "fractional_positions": {"F": "0.9246 0.9250 0.7294; 0.5475 0.2497 0.6963; 0.4718 0.7339 0.6938; 0.1396 0.1200 0.6461; 0.2284 0.8777 0.3537; 0.8966 0.2641 0.3064; 0.8195 0.7483 0.3037; 0.4441 0.0746 0.2706", "Zr": "0.7780 0.9507 0.6623; 0.3518 0.4646 0.6397; 0.8637 0.5366 0.5578; 0.4266 0.0379 0.5420; 0.9404 0.9607 0.4581; 0.5036 0.4620 0.4423; 0.0156 0.5339 0.3604; 0.5895 0.0479 0.3378", "O": "0.9943 0.6310 0.6364; 0.6562 0.2332 0.6027; 0.5532 0.7523 0.5979; 0.2231 0.3699 0.5618; 0.0720 0.8618 0.5360; 0.7341 0.2589 0.5025; 0.6332 0.7398 0.4976; 0.2953 0.1368 0.4641; 0.1445 0.6290 0.4383; 0.8143 0.2463 0.4022; 0.7114 0.7653 0.3974; 0.3731 0.3671 0.3637"}}, "run_times": ["a crystal's r²SCAN+rVV10 relaxation in VASP, with steps from PET-MAD (12 atoms): 274 s on 16 vCPUs (AMD EPYC).", "a search of the faces with the learned potential PET-MAD, 5 runs (24 to 28 atoms): 89 to 243 s each on 16 vCPUs (AMD EPYC, Intel Xeon).", "a film's r²SCAN+rVV10 relaxation in VASP, with steps from PET-MAD, 2 runs (24 to 28 atoms): 290 to 323 s each on 16 vCPUs (AMD EPYC).", "relaxations with the learned potential PET-MAD, 3 runs (24 to 28 atoms): 27 to 37 s each on 8 vCPUs (AMD EPYC, Intel Xeon).", "a film's single points in VASP, in r²SCAN+rVV10, r²SCAN, PBEsol and the LDA, with Bader's charges by critic2, 2 runs (24 to 28 atoms): 282 to 329 s each on 16 vCPUs (AMD EPYC, Intel Xeon).", "a film's one-shot HSE06 single point in VASP, after one in r²SCAN+rVV10, 2 runs (24 to 28 atoms): 227 to 265 s each on 16 vCPUs (AMD EPYC, Intel Xeon).", "a film's HSE06 single point in VASP, after one in r²SCAN+rVV10, 2 runs (24 to 28 atoms): 1,184 to 1,568 s each on 16 vCPUs (AMD EPYC).", "a crystal's single points in VASP, in r²SCAN+rVV10, r²SCAN, PBEsol and the LDA, with Bader's charges by critic2 (12 atoms): 157 s on 8 vCPUs (Intel Xeon).", "a crystal's one-shot HSE06 single point in VASP, after one in r²SCAN+rVV10, 2 runs (12 atoms): 108 to 197 s each on 8 vCPUs (AMD EPYC, Intel Xeon).", "a crystal's HSE06 single point in VASP, after one in r²SCAN+rVV10 (12 atoms): 645 s on 16 vCPUs (Intel Xeon).", "a crystal's single points in VASP, in r²SCAN+rVV10, r²SCAN, PBEsol and the LDA, with Bader's charges by critic2 (12 atoms): 179 s on 16 vCPUs (AMD EPYC).", "a crystal's HSE06 single point in VASP, after one in r²SCAN+rVV10 (12 atoms): 1,148 s on 32 vCPUs (AMD EPYC).", "a molecule's r²SCAN+rVV10 relaxation in VASP, and its single points in the other functionals, 2 runs (2 to 3 atoms): 457 to 496 s each on 16 vCPUs (AMD EPYC)."]}